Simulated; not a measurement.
{"material": "amorphous Sb₃₄Ge₁₂Se₅₄", "nominal_atomic_percent": {"Ge": 12.0, "Sb": 34.0, "Se": 54.0}, "how_its_cells_were_made": "A learned potential (a NEP) cooled 6 melts of about 100 atoms (starting temperature 1200 K) at 0.7 K/ps, under 0.3 GPa, and another, PET-MAD, annealed them. VASP, in r²SCAN+rVV10 without spin, then relaxed each glass's atoms and volume at 0 K. The melts were cooled under a load, which was chosen to bring six trial glasses near their measured densities. So fast a quench leaves more disorder than a real glass has, and the composition may really crystallise or unmix.", "cells": 6, "density": {"method": "The volume that VASP's r²SCAN+rVV10 gave after the learned potential's quench.", "known_error": "It was about 4% under the measured density in 32 chalcogenide glasses and films.", "g_per_cm3": 5.09}, "thermal_conductivity": {"method": "Calculated by the harmonic theory of Allen and Feldman, in r²SCAN+rVV10 without spin, by our plane-wave PAW DFT code. That relaxed each cell's atoms again at its volume, to 0.003 eV/Å, and found its force constants by perturbation theory, at 300 eV and Γ. They were interpolated to 4×4×4 wavevectors, with the long-ranged forces of the Born charges. Those forces are left out in cells 2 and 3, where the filled and empty levels at that k-point, which may be a defect's, lie within 0.5 eV, and the levels there are smeared by 0.05 eV. A mode's diffusivity sums its couplings to the others by the heat flux, and we gave that sum's delta function a Gaussian's standard deviation of 0.34 to 0.36 meV, which is four spacings of the lower half of the modes. The modes have Bose–Einstein statistics, and the structure is frozen at every temperature. Anharmonicity, the long free paths of sound waves, any electrons' heat and a film's interfaces are left out.", "known_error": "It usually reads low, and it failed its check on changes. For about 35 chalcogenide glasses and films at room temperature, it gave a median of about 0.75 of the measured value, and 0.6 to 1.15 for eight in ten. Most bulk selenides read about 0.7, as did Ge₂Sb₂Te₅, the best-measured film, while one laboratory's films and two Te-rich glasses mostly read high. It followed the changes among bulk Ge–Ga–Se glasses, but among like tellurides it did worse than assuming none. Other temperatures are unchecked, and many such glasses soften or crystallise below 600 K.", "numerical_tests": "In tests on about ten chalcogenide cells, another k-point moved the value at 300 K by up to 4%, and the recommended 500 eV by about 1% at most. Leaving out the Born charges' forces lowered it by 2 to 6%. VASP's force constants, with our own sum, gave 7% more in one cell. Twice the atoms moved GeSe₂'s by −1 ± 3%.", "at_300_k_w_per_m_k": 0.156, "its_standard_error_over_the_cells": 0.007, "by_cell_at_300_k_w_per_m_k": {"1": 0.176, "2": 0.159, "3": 0.149, "4": 0.139, "5": 0.174, "6": 0.136}, "thermal_diffusivity_at_300_k_mm2_per_s": 0.118, "by_temperature_w_per_m_k": {"100 K": 0.141, "150 K": 0.15, "200 K": 0.153, "250 K": 0.155, "300 K": 0.156, "400 K": 0.157, "500 K": 0.157, "600 K": 0.157}}, "minimum_thermal_conductivity": {"method": "Cahill and Pohl's formula, for comparison, with the speeds of sound from Voigt's averages of VASP's r²SCAN+rVV10 elastic constants. For those a learned potential proposed how the ions follow a strain.", "known_error": "It reads high. For about 35 chalcogenides, the value at 300 K was a median 1.3 times the measured one, and 1.1 to 2.1 for eight in ten. Such cells' Young's moduli average about 14% under the measured ones, so the speeds are probably a little low.", "longitudinal_and_transverse_speeds_km_per_s": [2.33, 1.25], "at_300_k_w_per_m_k": 0.27, "at_high_temperature_w_per_m_k": 0.28}, "thermodynamics": {"method": "Our harmonic sums over the same r²SCAN+rVV10 modes of our DFT code, at constant volume.", "known_error": "They weren't checked against measurements. They leave out anharmonicity, expansion, the glass transition and the configurational entropy.", "heat_capacity_j_per_g_k": {"100 K": 0.202, "150 K": 0.233, "200 K": 0.247, "250 K": 0.254, "300 K": 0.259, "400 K": 0.263, "500 K": 0.265, "600 K": 0.266}, "vibrational_entropy_at_300_k_j_per_k_and_mole_of_atoms": 43.9, "zero_point_energy_mev_per_atom": 23.1}, "vibrations": {"method": "Our sums over the same harmonic r²SCAN+rVV10 modes and Allen–Feldman diffusivities of our DFT code, with the cells pooled. A participation ratio is 1 where all atoms share a mode's energy equally.", "known_error": "They weren't checked against measurements. In four cells of various glasses, VASP's wavenumbers agreed within about 5 cm⁻¹ (root mean square). So small a cell describes the lowest band poorly, and overstates a localised mode's participation ratio.", "columns": ["per cent of the modes", "their mean diffusivity in mm²/s", "per cent of the conductivity at 300 K", "their mean participation ratio at Γ", "per cent of the infrared intensity at Γ, by the Born charges of cells 1, 4, 5 and 6"], "by_wavenumber_per_cm": {"0 to 20": [2.7, 0.475, 11.3, 0.42, 0.7], "20 to 40": [9.2, 0.292, 23.7, 0.48, 2.4], "40 to 60": [12.0, 0.197, 20.7, 0.47, 4.5], "60 to 80": [12.2, 0.145, 15.4, 0.44, 6.6], "80 to 100": [11.1, 0.111, 10.7, 0.4, 8.7], "100 to 120": [7.7, 0.072, 4.7, 0.3, 8.3], "120 to 140": [4.8, 0.049, 2.0, 0.18, 6.1], "140 to 160": [5.9, 0.04, 2.0, 0.15, 11.0], "160 to 180": [6.8, 0.043, 2.4, 0.17, 11.9], "180 to 200": [8.6, 0.048, 3.3, 0.21, 13.7], "200 to 220": [8.3, 0.039, 2.6, 0.18, 8.5], "220 to 240": [3.5, 0.018, 0.5, 0.09, 4.8], "240 to 260": [2.0, 0.007, 0.1, 0.05, 3.9], "260 to 280": [2.7, 0.01, 0.2, 0.05, 5.1], "280 to 300": [2.0, 0.006, 0.1, 0.04, 2.9], "300 to 320": [0.3, 0.007, 0.0, 0.05, 1.0]}}, "dielectric_response": {"method": "Perturbation theory in r²SCAN+rVV10 by our DFT code, on one shifted k-point, with the ions' part from the harmonic modes at Γ. One soft mode can dominate that part in a cell, so these are medians over cells 1, 4, 5 and 6.", "known_error": "These weren't checked against measurements, and defect levels in a quenched cell's gap can inflate them. In 99 chalcogenide cells the electronic constant was a median 6% above that of a method in VASP, and the static one 9%. In cells 4, 5 and 6, the program warned that the k-points may be too few for this response.", "electronic_dielectric_constant": 10.9, "static_dielectric_constant": 26.8, "mean_born_charges_e": {"Ge": 2.2, "Sb": 2.42, "Se": -2.0}}, "run_times": ["r²SCAN+rVV10 relaxation, perturbation theory with a field and Allen–Feldman sums in our DFT code, 4 runs (100 atoms): 1,071 to 1,355 s each on 16 vCPUs (AMD EPYC).", "r²SCAN+rVV10 relaxation, perturbation theory and Allen–Feldman sums in our DFT code, 2 runs (100 atoms): 975 to 1,022 s each on 16 vCPUs (AMD EPYC)."]}